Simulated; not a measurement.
{"reaction": "Zr(CF3)(OMe)3 → Zr(CF3)(OMe)2 + OMe", "what": "Loss of OMe from trimethoxo(trifluoromethyl)zirconium as a radical, in the gas", "ligands": {"CF3": "trifluoromethyl", "OMe": "methoxo"}, "about": "Each species is calculated as one uncharged molecule in vacuum, in its lowest form found, whatever its form in a real solid, liquid or vapour. Molecules are chosen to fill series, and some have never been made.", "series": ["Loss of OMe from M(CF3)(OMe)3 as a radical, in the gas", "Loss of X from Zr(CF3)X3 as a radical, in the gas", "Loss of OMe from Zr(OMe)3Z as a radical, in the gas"], "method": {"program": "The DFT code, in Gaussian basis sets, with all electrons and scalar relativity (X2C).", "structures": "Shapes, conformers and spins were searched with the learned potential OrbMol-v2. The lowest few of each spin were then relaxed in PBE0-D3(BJ), which also gave the harmonic vibrations. That used x2c-TZVPPall on C and H, and the energies' basis on other atoms.", "energies": "Single points on those structures, each with a search for lower electronic states, in x2c-TZVPPall (quadruple zeta from K on) with added diffuse functions, and with no counterpoise correction. Open shells are unrestricted, and so is a singlet where that lowers it. Each species has the spin that is lowest in ωB97M-V, which is the main method. ωB97M(2) is a double hybrid. Its second-order term can fail badly for a partly filled d shell, above all in the first row.", "CCSD(T)": "On restricted Hartree–Fock orbitals, in x2c-TZVPPall, plus MP2's change on going to x2c-QZVPPall with added diffuse functions. Hf to Hg instead have cc-pwCVTZ-PP and cc-pwCVQZ-PP, with core potentials. The valence is correlated, with any shells just under it, and the rest is frozen. It isn't extrapolated to a complete basis.", "thermal_terms": "An ideal gas at 1 bar, of rigid rotors with PBE0-D3(BJ)'s unscaled harmonic vibrations. The entropy of modes under about 100 cm⁻¹ is damped by Grimme's formula. Only one conformer counts, so entropies and free energies of floppy molecules are rough. All the methods share these terms, and the spin–orbit shift.", "charges_and_bond_orders": "Intrinsic charges and spin populations come from the DFT code's own form of intrinsic atomic orbitals, and bond orders are Wiberg–Mayer indices in similar orbitals.", "spin_orbit_coupling": "Its shift is that of self-consistent two-component PBE0, in a triple-zeta basis with spin–orbit core potentials on heavy atoms. A light degenerate radical has its first-order lowering instead, and a free F, Cl or Br atom has its hydride's shift plus that lowering (an atom's from the DFT code's built-in PBE atom)."}, "check_against_measurements": "This reaction counts as unchecked, as the check had too few cases like it. On 30 measured transition metals' bond enthalpies (nearly all to F, Cl or methyl, and none of them to Zr or Hf), ωB97M-V is off by a mean of 18 kJ/mol (4.8%), and passes the marks that were set beforehand.", "check_of_the_search": "Of 139 random reactions that were searched again, with 2.5 times the effort and other random starts, 0 of 263 species and 2 of 32 saddles came out over 4 kJ/mol lower. The largest fall in a barrier was 41 kJ/mol (13%). The reaction enthalpies moved by a mean of 0.1 kJ/mol (0.04%). That leaves out 1 whose repeat hadn't ended.", "doubts": ["Some of these results are doubtful; see the notes after them."], "products_less_reactants": {"enthalpy_at_298_K_kJ_per_mol": {"ωB97M-V": 470.5, "PBE0-D3(BJ)": 461.1, "r²SCAN-D4": 451.5, "ωB97M(2)": 479.0, "CCSD(T)": 484.0}, "agreement": "The 5 values agree on its sign. They span 33 kJ/mol, or 7% of ωB97M-V's.", "its_parts_kJ_per_mol": {"ωB97M-V electronic energy": 486.4, "spin–orbit shift": -0.8, "PBE0-D3(BJ) zero-point energy": -15.9, "heating to 298 K": 0.8}, "PBE0-D3(BJ)_entropy_at_298_K_J_per_mol_K": 173, "ωB97M-V_Gibbs_energy_at_1_bar_kJ_per_mol": {"298 K": 419, "500 K": 381, "700 K": 342}, "D3(BJ)_dispersion's_part_of_PBE0's_value_kJ_per_mol": 7.7}, "the_broken_bond_in_PBE0-D3(BJ)": {"ligand": "OMe", "distances_Å": {"Zr–O": 1.906}, "bond_order": 1.03, "relaxed_force_constant_N_per_m": 402, "ligand's_intrinsic_charge_e": -0.35, "ligand's_Bader_charge_e": -0.62, "electronic_energy_to_part_the_unrelaxed_fragments_kJ_per_mol": 514, "their_relaxation_afterwards_kJ_per_mol": {"the rest": -33, "the ligand": -5}}, "ceilings_on_the_rate": {"method": "A rough ceiling, as no path was searched: the equilibrium constant, times the rate at which the two products would rejoin if every collision of hard spheres 5 Å across did so, and at most kT/h. A barrier to rejoining, a change of spin or the need to line up makes the real rate lower, perhaps by powers of ten. It's the forward rate alone, in the high-pressure limit, so a small molecule at a reactor's pressure can be far slower, and a surface far faster. The rates aren't checked against measurements, and an error of 10 kJ/mol changes one 8-fold at 300 °C. The methods share their entropies, whose error can be tenfold too, and isn't in the spread.", "200 °C": {"log10_of_the_rate_per_s": {"ωB97M-V": -32.7, "PBE0-D3(BJ)": -31.7, "r²SCAN-D4": -30.6, "ωB97M(2)": -33.7, "CCSD(T)": -34.2}, "spread_across_methods_in_powers_of_ten": 3.6, "in_ωB97M-V": {"set_by": "the products' parting", "ΔH_kJ_per_mol": 470, "log10_of_the_prefactor_of_exp(−ΔH/RT)_per_s": 19.1}}, "300 °C": {"log10_of_the_rate_per_s": {"ωB97M-V": -23.6, "PBE0-D3(BJ)": -22.7, "r²SCAN-D4": -21.8, "ωB97M(2)": -24.3, "CCSD(T)": -24.8}, "spread_across_methods_in_powers_of_ten": 3.0, "in_ωB97M-V": {"set_by": "the products' parting", "ΔH_kJ_per_mol": 469, "log10_of_the_prefactor_of_exp(−ΔH/RT)_per_s": 19.2}}, "400 °C": {"log10_of_the_rate_per_s": {"ωB97M-V": -17.1, "PBE0-D3(BJ)": -16.4, "r²SCAN-D4": -15.7, "ωB97M(2)": -17.8, "CCSD(T)": -18.2}, "spread_across_methods_in_powers_of_ten": 2.5, "in_ωB97M-V": {"set_by": "the products' parting", "ΔH_kJ_per_mol": 468, "log10_of_the_prefactor_of_exp(−ΔH/RT)_per_s": 19.2}}}, "species": [{"species": "Zr(CF3)(OMe)3", "name": "trimethoxo(trifluoromethyl)zirconium", "formula": "C4H9F3O3Zr", "spin": "singlet", "starts_relaxed": {"by the learned potential": 32, "by DFT, until clearly higher": 1}, "in_PBE0-D3(BJ)": {"bonds_to_the_centre": [{"ligand": "CF3", "count": 1, "distances_Å": {"Zr–C": 2.334}, "bond_order": 0.67, "relaxed_force_constant_N_per_m": 155, "ligand's_intrinsic_charge_e": -0.48}, {"ligand": "OMe", "count": 3, "distances_Å": {"Zr–O": 1.906}, "bond_order": 1.03, "relaxed_force_constant_N_per_m": 402, "ligand's_intrinsic_charge_e": -0.35}], "angles_degrees": {"C–Zr–O": [105], "O–Zr–O": [114]}, "centre's_charge_e": {"intrinsic": 1.52, "Bader": 2.54}, "dipole_moment_D": 5.26, "highest_filled_level_eV": -7.62, "orbital_gap_eV": 7.07, "zero_point_energy_kJ_per_mol": 360.2, "entropy_at_298_K_J_per_mol_K": 554, "strongest_harmonic_infrared_bands_[cm⁻¹,km/mol]": [[543, 230], [1040, 456], [1169, 278], [1202, 1341], [3020, 282]], "atoms_Å": "Zr 0.000 0.000 0.000; F -1.869 2.153 1.301; C -1.716 0.801 1.364; F -2.937 0.285 1.054; F -1.529 0.521 2.683; C 2.790 1.435 1.004; O 1.574 0.868 0.634; H 2.641 2.129 1.835; H 3.496 0.662 1.321; H 3.229 1.987 0.167; C -0.750 0.837 -3.096; O -0.499 0.516 -1.766; H 0.022 1.508 -3.484; H -0.771 -0.066 -3.714; H -1.718 1.337 -3.183; C 0.102 -3.269 0.389; O 0.000 -1.886 0.276; H -0.071 -3.749 -0.578; H 1.095 -3.555 0.748; H -0.642 -3.642 1.098"}}, {"species": "Zr(CF3)(OMe)2", "name": "dimethoxo(trifluoromethyl)zirconium", "formula": "C3H6F3O2Zr", "spin": "doublet", "⟨S²⟩_in_ωB97M-V": 0.751, "starts_relaxed": {"by the learned potential": 32, "by DFT, until clearly higher": 2}, "in_PBE0-D3(BJ)": {"bonds_to_the_centre": [{"ligand": "CF3", "count": 1, "distances_Å": {"Zr–C": 2.292}, "bond_order": 0.58, "relaxed_force_constant_N_per_m": 160, "ligand's_intrinsic_charge_e": -0.47}, {"ligand": "OMe", "count": 2, "distances_Å": {"Zr–O": 1.905}, "bond_order": 1.06, "relaxed_force_constant_N_per_m": 391, "ligand's_intrinsic_charge_e": -0.35}], "angles_degrees": {"C–Zr–O": [117], "O–Zr–O": [122]}, "centre's_charge_e": {"intrinsic": 1.16, "Bader": 2.02}, "centre's_intrinsic_spin_population": 1.03, "dipole_moment_D": 3.31, "highest_filled_level_eV": -4.61, "orbital_gap_eV": 3.4, "zero_point_energy_kJ_per_mol": 248.9, "entropy_at_298_K_J_per_mol_K": 493, "strongest_harmonic_infrared_bands_[cm⁻¹,km/mol]": [[538, 112], [1144, 252], [1197, 685], [1224, 393], [3019, 190]], "atoms_Å": "Zr 0.000 0.000 0.000; F 0.079 2.736 1.773; C -0.651 1.693 1.402; F -1.853 1.855 1.939; F -0.058 0.544 2.218; C -2.289 -1.988 -1.283; O -1.370 -1.147 -0.662; H -1.795 -2.624 -2.023; H -2.774 -2.630 -0.543; H -3.059 -1.400 -1.789; C 2.781 0.334 -1.728; O 1.649 0.234 -0.925; H 3.685 0.235 -1.122; H 2.806 1.306 -2.230; H 2.787 -0.450 -2.491"}}, {"species": "OMe", "name": "methoxyl radical", "formula": "CH3O", "smiles": "C[O]", "spin": "doublet", "⟨S²⟩_in_ωB97M-V": 0.754}], "notes_on_the_results": {"doubts": ["By the learned potential, Zr(CF3)(OMe)2 has a rearranged form, with 1 C–F bond broken, that is about 192 kJ/mol lower. The values are for the intact form."]}, "run_times": ["search over shapes, conformers and spins, with the learned potential OrbMol-v2, 3 runs (5 to 20 atoms): 16 to 114 s each on 4 vCPUs (AMD EPYC).", "PBE0-D3(BJ) relaxations and vibrations, in the DFT code, 2 runs (15 to 20 atoms): 370 to 503 s each on 8 vCPUs (AMD EPYC).", "single points in four functionals, with PBE0's charges and bond orders, in the DFT code, 2 runs (15 to 20 atoms): 180 to 240 s each on 8 vCPUs (AMD EPYC, Intel Xeon).", "PBE0-D3(BJ) relaxations and vibrations, in the DFT code (5 atoms): 26 s on 4 vCPUs (AMD EPYC).", "single points in four functionals, with PBE0's charges and bond orders, in the DFT code (5 atoms): 17 s on 4 vCPUs (AMD EPYC).", "PBE0 single points without and with spin–orbit coupling, in the DFT code (20 atoms): 26 s on 8 vCPUs (AMD EPYC).", "CCSD(T) in a triple-zeta basis, and MP2 in a quadruple-zeta one, in the DFT code, 2 runs (15 to 20 atoms): 26 to 51 s each on one H200.", "PBE0 single points without and with spin–orbit coupling, in the DFT code, 2 runs (5 to 15 atoms): 7 to 147 s each on 4 vCPUs (AMD EPYC).", "CCSD(T) in a triple-zeta basis, and MP2 in a quadruple-zeta one, in the DFT code (5 atoms): 16 s on 4 vCPUs (AMD EPYC).", "PBE0-D3(BJ) single points of the two unrelaxed fragments, in the DFT code (15 atoms): 18 s on 8 vCPUs (AMD EPYC)."]}